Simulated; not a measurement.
{"material": "amorphous SiO₂/largely crystalline HfO₂ with an oxide layer of 50% Bi and 50% La", "family": "dipole layers between amorphous silica and largely crystalline hafnia", "design": {"dopant": "La", "codopant": "Bi", "share": 50}, "added_cations_1e14_per_cm2": {"Bi": 3.63, "La": 3.63}, "method": "Learned potentials made this structure. NEP89 quenched the two films, and PET-MAD relaxed them, and then, with every mass set to 25 u, melted the middle of the stack at 5000 K, held it at 3200 K for 4.5 ps, cooled it to 1400 K in 9 ps and then to 100 K, and relaxed it. r²SCAN at 500 eV (PAW, Γ point, dipole correction) then relaxed it for up to 12 steps, towards 0.12 eV/Å. Atoms tagged 0 stayed where the potentials put them, and those tagged 2 moved as one body. The undoped stacks' and crystalline oxides' values were calculated beforehand in the DFT code, with the same PAW files. A threshold shift is the vacuum step of a blank, which is the same stack with a layer of HfO₂, less this stack's.", "check_against_measurements": "This method missed its check: for six elements, differences between mean shifts were 0.32 V off, where 0.25 was allowed and predicting no change gives 0.44. That supports a large change's direction, and not its size. The other quantities are unchecked. No measured shift was compared for Bi.", "limits": "There is no silicon channel, gate metal or fixed charge, and the layer was put at the interface by hand. The potentials have no explicit long-range electrostatics. PET-MAD's energies favour large dipoles more than r²SCAN's do, so it probably exaggerates differences between layers. The slab's free faces can set its gap. The melt's height is fixed by an assumed volume for each oxide, which the added thickness mostly repeats.", "note": "This is one small glass. Its step scatters from glass to glass by 0.6 to 1.2 V, depending on the layer, so only the mean of many is a prediction. A state's shares are as the DFT code divides it among the atoms, and another division would give other shares.", "zero_of_the_shifts": "The blank only adds HfO₂ to HfO₂, which should shift nothing, yet its vacuum step lies 0.26 ± 0.05 V from that of the stack with no layer, for an unknown cause. So the zero of these shifts is unsure by about that much, and those from the blank were mostly more negative than the measured ones.", "threshold_shift_of_all_cells_V": {"mean": -0.727, "standard_error": 0.077, "cells": 128, "mean_from_the_stack_with_no_layer": -0.463}, "r2SCAN": {"vacuum_step_hafnia_less_silica_eV": -1.071, "slab_gap_eV": 3.909, "highest_filled_state_shares": {"O": 0.79, "Si": 0.0, "Hf": 0.03, "Bi": 0.16, "La": 0.02}, "lowest_empty_state_shares": {"O": 0.46, "Si": 0.02, "Hf": 0.05, "Bi": 0.42, "La": 0.05}, "threshold_shift_V": 0.303, "largest_force_left_eV_per_angstrom": 0.103, "dopants": {"Bi": {"effective_coordination_number": 3.51, "oxygen_bond_angstrom": 2.173, "share_of_its_oxygens_on_Si": 0.21, "share_of_its_oxygens_on_Hf": 0.5}, "La": {"effective_coordination_number": 6.25, "oxygen_bond_angstrom": 2.475, "share_of_its_oxygens_on_Si": 0.27, "share_of_its_oxygens_on_Hf": 0.55}}, "Si_O_Si_bridges": 45, "oxygens_on_one_Si": 6, "O_O_bonds": 0}, "structure_from_the_learned_potentials": {"cell_angstrom": [10.5, 10.5, 30.0], "elements": "O Si Si O O Si Si O O Si O O O O O O Si Si O O O O O Si O O O O O Si O O Si Si Si O O O O O Si O Si O O Si O Si O O O O O O Si Si Si O Si O Si O O O O O Si Si Si O O O O O Hf O O O O O Hf O Hf O Hf O O O O Hf O O O O O Hf O Hf Hf O Hf O O Hf Hf O O O O Hf O O Hf O O Hf Hf O Hf Hf O Hf Hf O O O Hf O O O O Hf O Hf O O Hf Hf O O O O O O O O O Bi O Bi O Bi La O O O O La O O La Bi O La", "tags": "10001001011011011111001100001111101001110010110010011001110010110010011122221221212122121122222112222121121211221221121211111121211221122211111111111111111111111111", "positions_angstrom": [[1.495, 3.369, 11.139], [0.858, 0.258, 6.783], [0.683, 7.931, 6.435], [0.767, 7.976, 8.065], [6.654, 2.962, 13.044], [5.648, 7.048, 6.689], [1.409, 3.101, 6.848], [4.358, 1.675, 12.543], [6.904, 7.275, 5.637], [3.546, 0.781, 11.451], [0.747, 8.381, 12.354], [8.52, 2.298, 8.31], [6.069, 8.655, 15.256], [4.58, 10.215, 10.812], [2.857, 6.079, 8.155], [5.863, 7.524, 12.569], [0.964, 4.858, 11.506], [5.9, 1.54, 13.132], [9.018, 7.274, 11.573], [2.146, 8.776, 10.126], [10.346, 3.455, 6.59], [1.143, 9.414, 5.901], [0.301, 3.563, 15.336], [9.768, 8.739, 11.743], [4.306, 6.373, 6.033], [8.108, 4.556, 7.089], [7.948, 8.412, 7.722], [8.141, 2.042, 5.837], [8.885, 9.376, 12.886], [7.53, 2.53, 9.579], [10.068, 4.976, 10.708], [1.954, 5.903, 10.742], [4.541, 6.798, 12.05], [8.178, 8.204, 6.101], [6.135, 0.103, 10.646], [1.36, 10.481, 8.306], [1.685, 6.778, 5.907], [3.008, 1.574, 10.18], [6.701, 9.382, 9.762], [3.32, 7.902, 12.392], [8.206, 0.493, 6.391], [6.148, 6.028, 7.838], [7.994, 3.487, 12.308], [6.993, 0.261, 7.486], [0.682, 5.073, 13.096], [2.162, 8.807, 11.745], [1.627, 2.932, 8.435], [8.802, 3.104, 6.914], [10.119, 9.327, 10.204], [5.395, 8.51, 7.419], [6.852, 3.969, 9.34], [8.33, 2.607, 10.986], [4.435, 6.522, 10.423], [9.749, 0.4, 6.905], [2.838, 5.842, 6.56], [2.409, 3.005, 9.84], [8.757, 5.877, 10.858], [7.78, 5.062, 11.9], [6.639, 9.308, 8.154], [1.596, 1.596, 6.215], [10.081, 4.48, 14.206], [2.412, 4.269, 6.275], [4.176, 5.474, 12.911], [6.348, 1.454, 9.769], [9.667, 7.594, 5.911], [8.064, 9.692, 5.396], [3.226, 5.714, 9.708], [0.899, 9.18, 9.156], [7.376, 5.182, 8.406], [8.245, 6.128, 9.362], [9.243, 3.342, 13.322], [3.568, 4.123, 9.694], [4.747, 6.602, 22.793], [4.417, 8.352, 24.604], [3.268, 10.102, 24.178], [7.226, 4.852, 24.557], [8.711, 6.156, 18.447], [9.67, 8.355, 24.601], [7.268, 10.106, 22.598], [3.243, 3.744, 15.303], [0.605, 1.352, 23.071], [4.275, 1.447, 17.212], [5.861, 4.852, 23.079], [1.276, 3.543, 18.645], [3.271, 3.102, 24.175], [1.974, 4.858, 24.554], [6.216, 10.154, 18.885], [7.274, 6.596, 22.596], [6.147, 4.831, 20.952], [1.972, 9.945, 20.474], [4.744, 3.102, 22.785], [4.743, 10.105, 22.793], [9.996, 6.606, 22.788], [1.972, 1.352, 24.544], [9.669, 4.858, 24.604], [5.137, 1.402, 19.174], [4.261, 8.909, 17.553], [8.524, 6.603, 24.181], [5.86, 1.355, 23.082], [9.667, 1.348, 24.599], [8.523, 3.104, 24.186], [3.66, 6.541, 19.02], [2.019, 3.106, 22.591], [2.12, 3.247, 20.521], [7.538, 6.571, 20.442], [7.275, 3.103, 22.6], [1.147, 1.384, 20.797], [9.995, 3.106, 22.796], [8.643, 1.357, 20.46], [3.079, 3.112, 17.117], [9.989, 10.103, 22.783], [7.228, 8.352, 24.55], [2.924, 10.317, 17.272], [2.019, 10.1, 22.591], [2.023, 6.602, 22.591], [7.64, 3.102, 20.459], [10.158, 4.902, 19.223], [4.414, 1.357, 24.604], [7.659, 10.045, 20.343], [3.271, 6.602, 24.179], [0.89, 6.459, 18.892], [4.765, 4.865, 19.413], [2.16, 6.674, 20.44], [4.581, 4.494, 17.417], [3.355, 8.405, 20.592], [3.556, 0.265, 19.524], [0.61, 4.857, 23.077], [6.329, 3.161, 18.89], [1.976, 8.354, 24.548], [8.733, 10.141, 18.513], [0.855, 8.319, 20.967], [8.523, 10.102, 24.18], [7.225, 1.357, 24.559], [4.855, 8.182, 19.249], [1.288, 9.888, 18.506], [4.416, 4.848, 24.598], [0.609, 8.356, 23.073], [5.857, 8.354, 23.079], [8.923, 3.393, 18.586], [6.09, 1.429, 20.948], [0.797, 4.801, 20.95], [3.298, 4.908, 20.84], [6.198, 5.543, 15.226], [6.197, 8.337, 20.9], [2.833, 9.774, 15.403], [8.65, 8.235, 20.187], [9.34, 1.097, 16.152], [4.096, 5.659, 15.03], [2.416, 10.384, 12.193], [4.548, 9.515, 14.15], [9.087, 5.533, 14.88], [0.447, 1.501, 14.925], [7.332, 10.215, 16.443], [5.862, 0.895, 14.601], [8.548, 8.331, 16.279], [3.738, 2.945, 19.356], [1.66, 1.54, 16.726], [10.199, 1.43, 18.402], [8.704, 4.878, 20.716], [6.164, 6.494, 18.918], [7.72, 7.418, 14.025], [9.753, 8.174, 18.1], [6.647, 0.444, 12.142], [7.271, 4.846, 16.984]]}, "structure_after_r2SCAN": {"cell_angstrom": [10.5, 10.5, 30.0], "elements": "O Si Si O O Si Si O O Si O O O O O O Si Si O O O O O Si O O O O O Si O O Si Si Si O O O O O Si O Si O O Si O Si O O O O O O Si Si Si O Si O Si O O O O O Si Si Si O O O O O Hf O O O O O Hf O Hf O Hf O O O O Hf O O O O O Hf O Hf Hf O Hf O O Hf Hf O O O O Hf O O Hf O O Hf Hf O Hf Hf O Hf Hf O O O Hf O O O O Hf O Hf O O Hf Hf O O O O O O O O O Bi O Bi O Bi La O O O O La O O La Bi O La", "tags": "10001001011011011111001100001111101001110010110010011001110010110010011122221221212122121122222112222121121211221221121211111121211221122211111111111111111111111111", "positions_angstrom": [[1.582, 3.381, 11.108], [0.858, 0.258, 6.783], [0.683, 7.931, 6.435], [0.767, 7.976, 8.065], [6.783, 3.004, 12.974], [5.648, 7.048, 6.689], [1.409, 3.101, 6.848], [4.484, 1.697, 12.507], [6.904, 7.275, 5.637], [3.646, 0.803, 11.429], [0.852, 8.411, 12.341], [8.52, 2.298, 8.31], [6.458, 8.661, 15.049], [4.663, 10.221, 10.794], [2.857, 6.079, 8.155], [5.997, 7.572, 12.447], [1.07, 4.884, 11.426], [6.037, 1.582, 13.084], [9.163, 7.29, 11.518], [2.174, 8.786, 10.095], [10.346, 3.455, 6.59], [1.143, 9.414, 5.901], [0.686, 3.467, 15.136], [9.87, 8.772, 11.738], [4.306, 6.373, 6.033], [8.108, 4.556, 7.089], [7.948, 8.412, 7.722], [8.141, 2.042, 5.837], [8.984, 9.39, 12.88], [7.558, 2.548, 9.579], [10.203, 5.023, 10.577], [2.088, 5.925, 10.723], [4.671, 6.823, 11.953], [8.178, 8.204, 6.101], [6.214, 0.11, 10.625], [1.36, 10.481, 8.306], [1.685, 6.778, 5.907], [3.098, 1.584, 10.155], [6.763, 9.379, 9.755], [3.446, 7.919, 12.301], [8.206, 0.493, 6.391], [6.148, 6.028, 7.838], [8.148, 3.499, 12.273], [6.993, 0.261, 7.486], [0.779, 5.127, 12.997], [2.263, 8.826, 11.71], [1.627, 2.932, 8.435], [8.802, 3.104, 6.914], [10.151, 9.376, 10.208], [5.395, 8.51, 7.419], [6.852, 3.969, 9.34], [8.436, 2.635, 10.935], [4.556, 6.526, 10.33], [9.749, 0.4, 6.905], [2.838, 5.842, 6.56], [2.478, 3.005, 9.8], [8.885, 5.9, 10.794], [7.972, 5.088, 11.895], [6.639, 9.308, 8.154], [1.596, 1.596, 6.215], [10.329, 4.388, 14.135], [2.412, 4.269, 6.275], [4.365, 5.502, 12.823], [6.385, 1.469, 9.765], [9.667, 7.594, 5.911], [8.064, 9.692, 5.396], [3.326, 5.711, 9.669], [0.899, 9.18, 9.156], [7.376, 5.182, 8.406], [8.264, 6.13, 9.343], [9.406, 3.312, 13.264], [3.642, 4.114, 9.631], [5.417, 6.59, 22.529], [5.087, 8.34, 24.34], [3.939, 10.09, 23.914], [7.896, 4.84, 24.294], [9.318, 6.156, 18.233], [10.34, 8.343, 24.337], [7.939, 10.094, 22.334], [3.648, 3.756, 15.128], [1.275, 1.34, 22.808], [4.816, 1.426, 17.001], [6.532, 4.84, 22.816], [1.894, 3.518, 18.379], [3.942, 3.09, 23.912], [2.644, 4.846, 24.29], [6.804, 10.127, 18.606], [7.945, 6.584, 22.332], [6.784, 4.812, 20.685], [2.591, 9.941, 20.225], [5.415, 3.09, 22.521], [5.413, 10.093, 22.53], [10.666, 6.594, 22.524], [2.642, 1.34, 24.28], [10.34, 4.846, 24.34], [5.745, 1.383, 18.911], [4.806, 8.9, 17.315], [9.195, 6.591, 23.917], [6.53, 1.342, 22.819], [10.338, 1.336, 24.336], [9.193, 3.091, 23.922], [4.282, 6.538, 18.776], [2.689, 3.094, 22.328], [2.731, 3.23, 20.272], [8.171, 6.565, 20.181], [7.945, 3.091, 22.336], [1.764, 1.38, 20.549], [10.665, 3.094, 22.532], [9.262, 1.334, 20.177], [3.607, 3.081, 16.937], [10.659, 10.09, 22.519], [7.898, 8.34, 24.286], [3.476, 10.302, 17.036], [2.689, 10.088, 22.327], [2.694, 6.59, 22.328], [8.261, 3.091, 20.182], [10.774, 4.888, 18.971], [5.084, 1.345, 24.34], [8.266, 10.026, 20.066], [3.942, 6.589, 23.915], [1.505, 6.433, 18.627], [5.362, 4.854, 19.182], [2.776, 6.671, 20.169], [5.104, 4.481, 17.184], [3.974, 8.397, 20.336], [4.182, 0.252, 19.317], [1.28, 4.844, 22.813], [6.923, 3.15, 18.618], [2.646, 8.342, 24.284], [9.304, 10.086, 18.228], [1.491, 8.304, 20.712], [9.193, 10.09, 23.916], [7.896, 1.345, 24.295], [5.463, 8.189, 18.994], [1.879, 9.911, 18.284], [5.086, 4.836, 24.335], [1.279, 8.344, 22.809], [6.528, 8.342, 22.816], [9.52, 3.386, 18.354], [6.73, 1.409, 20.674], [1.419, 4.78, 20.685], [3.909, 4.9, 20.585], [6.572, 5.55, 14.988], [6.828, 8.331, 20.635], [3.218, 9.697, 15.203], [9.279, 8.228, 19.925], [9.919, 0.941, 15.892], [4.467, 5.678, 14.951], [2.514, 10.404, 12.161], [4.938, 9.467, 13.934], [9.376, 5.406, 14.918], [1.01, 1.429, 14.686], [7.844, 10.176, 16.158], [6.094, 0.924, 14.535], [8.875, 8.175, 16.109], [4.353, 2.918, 19.143], [2.213, 1.525, 16.472], [10.775, 1.39, 18.144], [9.337, 4.87, 20.474], [6.774, 6.482, 18.658], [7.951, 7.281, 13.895], [10.297, 8.132, 17.767], [6.768, 0.467, 12.095], [7.769, 4.911, 16.778]]}, "run_times": ["melt and quench of 2 cells with the learned potential PET-MAD, 64 runs (164 atoms): 2,328 to 7,603 s each on 4 vCPUs (AMD EPYC, Intel Xeon).", "r²SCAN relaxation, 128 runs (164 atoms): 131 to 1,027 s each on 16 vCPUs (AMD EPYC, Intel Xeon).", "HSE06 single point, 4 runs (164 atoms): 417 to 1,067 s each on 16 vCPUs (AMD EPYC, Intel Xeon)."]}